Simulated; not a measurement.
{"formula": "C14H30N4O10", "space_group": "P-1", "property": "spin–orbit splittings at the band edges", "method": {"name": "r²SCAN with spin–orbit coupling", "program": "dft", "known_error": "In our tests on 11 semiconductors with no atom heavier than tellurium, r²SCAN's split-off energies were typically 5% under the measured ones (in Carrier and Wei, arXiv:cond-mat/0403409), while its gaps are usually too narrow, and its spin splittings have had only one test against measurement (Sakano et al., arXiv:1205.3005)."}, "notes": ["The bands, and so the gap, were made self-consistent with spin–orbit coupling, with no atom moved.", "The crystal has an inversion, which with time reversal keeps every level twofold, so no band's spins are split.", "Coordinates of k are in the reciprocal axes of the conventional cell.", "The remaining notes are on the crystal's structure and ground state.", "In a crystal of molecules, the gap in r²SCAN+rVV10 was typically 35 to 45% narrower than by G₀W₀ in our tests."], "values": {"r²SCAN_gap_without_the_coupling_eV": 3.51, "r²SCAN_gap_with_the_coupling_eV": 3.51, "valence_top_at": "near k = (0.17, 0.25, 0.17)", "conduction_bottom_at": "zone-boundary point k = (0, 0.5, 0)", "valence_spin_splitting_meV": 0, "valence_spin_splitting_coefficient_α_eV_Å": 0, "conduction_spin_splitting_meV": 0, "conduction_spin_splitting_coefficient_α_eV_Å": 0}, "structure": {"cell": {"a": 7.88, "b": 7.997, "c": 9.022, "alpha": 116.63, "beta": 94.51, "gamma": 99.46}, "sites": [["C", "2i", 0.0567, 0.0385, 0.3759], ["C", "2i", 0.1064, 0.0811, 0.6584], ["C", "2i", 0.0849, 0.5319, 0.3148], ["C", "2i", 0.1649, 0.1198, 0.5321], ["C", "2i", 0.2061, 0.1726, 0.835], ["C", "2i", 0.2765, 0.8035, 0.0792], ["C", "2i", 0.3437, 0.2402, 0.558], ["H", "2i", -0.0187, 0.4154, 0.3021], ["H", "2i", 0.0456, 0.5832, 0.2271], ["H", "2i", 0.1041, 0.0686, 0.2789], ["H", "2i", 0.1101, 0.6467, 0.4435], ["H", "2i", 0.139, 0.7308, 0.04], ["H", "2i", 0.233, 0.3775, 0.1468], ["H", "2i", 0.2777, 0.3867, 0.3397], ["H", "2i", 0.2952, 0.9402, 0.0769], ["H", "2i", 0.3232, 0.8275, 0.2054], ["H", "2i", 0.3107, 0.8525, 0.737], ["H", "2i", 0.345, 0.5438, 0.9436], ["H", "2i", 0.3567, 0.5717, 0.3063], ["H", "2i", 0.355, 0.6799, 0.8438], ["H", "2i", 0.4252, 0.7159, 0.6261], ["H", "2i", 0.5102, 0.7426, 0.0095], ["O", "2i", 0.1903, 0.3391, 0.9337], ["O", "2i", 0.289, 0.0758, 0.8791], ["O", "2i", 0.3193, 0.7172, 0.6777], ["O", "2i", 0.3802, 0.2763, 0.44], ["O", "2i", 0.4463, 0.2935, 0.6928], ["N", "2i", 0.2468, 0.4612, 0.2761], ["N", "2i", 0.3791, 0.6822, 0.9614]], "relaxed_in": "r²SCAN+rVV10", "starting_structure": "a measured one from the Crystallography Open Database"}, "ground_state": {"method": "r²SCAN+rVV10", "program": "dft", "energy_above_hull_meV_per_atom": 99, "magnetic_order": "none"}, "notes_on_the_results": {"notes": ["Without the coupling, neither edge is a threefold level that lies clear of the other bands, so no split-off energy is given.", "The remaining notes are on the crystal's structure and ground state.", "Its volume ends 5% smaller than in the measured structure from which it began. The calculation leaves out thermal and zero-point expansion."]}, "run_times": {"this_property": ["r²SCAN single point, 2 runs (58 atoms): 10 s (3×3×3 k-mesh) and 14 s (96 k-points) on 16 vCPUs.", "r²SCAN single point with band energies, 2 runs (58 atoms, 3×3×3 k-mesh): 7 s (bands at 47 k-points) and 29 s (bands at 106 k-points) on 16 vCPUs.", "r²SCAN+SOC single point with band energies (58 atoms, 3×3×3 k-mesh, with a search for the band edges over many further k-points): 29 s on 16 vCPUs (Intel Xeon).", "Together these used 24 vCPU-minutes."]}}